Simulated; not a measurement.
{"formula": "V2MoFe", "space_group": "Fm-3m", "property": "surface energy and work function", "of": {"face": "(1 0 0)", "terminations": ["MoFe, with 2 V at 1.50 Å beneath it as cut", "2 V, with MoFe at 1.50 Å beneath it as cut"]}, "method": {"name": "r²SCAN on a slab", "program": "dft", "known_error": "In our r²SCAN tests on four faces of Fe and Ni, work functions were 0.25 to 1.0 eV too low, and Fe's mean surface energy matched measurement; other magnets' are untested."}, "notes": ["The slab was started in the crystal's magnetic order, and no other was tried at the face.", "The surface stress is rough: in our test on one face of a metal, it went from 0.8 to 1.9 N/m with the mesh and the thickness.", "The moments are sizes, for each element's outermost atoms, however deep those lie. Each is within a sphere whose radius is about 0.4 of its atom's shortest bond, so a change in that bond at the face changes the value by that alone.", "The cut breaks 22.2 V–Fe (2.60 Å), 22.2 V–Mo (2.60 Å), 11.1 Mo–Fe (3.00 Å) and 11.1 V–V (3.00 Å) bonds per nm², for the two new faces together.", "The slab's two sides differ, so its energy and stress are their means, and any pair of numbers is in the order of the terminations.", "The slab is bare and stoichiometric. A learned potential (PET-OMat) chose its cut and starting positions, from which r²SCAN relaxed it, with its middle held. A reconstruction may have been missed, and no other thickness was tried.", "The remaining notes are on the crystal's structure and ground state.", "r²SCAN puts the magnetic metals Cr, Fe and Co too low in energy beside many of their compounds, so one that has been made can seem unstable, most of all where that element is among its competing phases.", "r²SCAN can give a metal moments that are too large, or that the real one lacks, and can choose the wrong order."], "structure": {"cell": {"a": 5.996}, "sites": [["V", "8c", 0.25, 0.25, 0.25], ["Mo", "4a", 0, 0, 0], ["Fe", "4b", 0.5, 0.5, 0.5]], "relaxed_in": "r²SCAN", "starting_structure": "a calculated one from the Open Quantum Materials Database", "slab": {"atoms": 16, "thickness_A": 12.0, "surface_cell": {"a": 4.24, "b": 4.24, "gamma": 90.0}}}, "values": {"mean_surface_energy_J_per_m2": 2.93, "work_function_eV": [3.67, 3.55], "mean_tensile_surface_stress_averaged_over_directions_N_per_m": 1.4, "outer_atoms_move_out_from_slab_middle_A": [{"Mo": -0.04, "Fe": -0.1}, {"V": -0.05}], "moment_within_spheres_of_topmost_atoms_μB": [{"Mo": 1.17, "Fe": 3.08, "V": 0.94}, {"Mo": 0.71, "Fe": 2.45, "V": 2.1}], "their_moment_within_spheres_in_the_crystal_μB": [{"Mo": 0.51, "Fe": 2.47, "V": 1.04}, {"Mo": 0.51, "Fe": 2.47, "V": 1.04}]}, "ground_state": {"method": "r²SCAN", "program": "dft", "energy_above_hull_meV_per_atom": 32, "magnetic_order": "ferrimagnetic"}, "run_times": {"this_property": ["The learned potential PET-OMat, first guess at the structure, which DFT may not use (4 atoms): 7 s on 4 vCPUs (AMD EPYC).", "The learned potential PET-OMat, screening and relaxations of candidate slabs, 3 runs (at most 96 atoms): from 31 s (1 face) to 63 s (7 faces) on 16 vCPUs (AMD EPYC), summing to 2.1 min.", "r²SCAN relaxation in a fixed cell, 5 runs (spin-polarised, cell with vacuum): from 38 s (16 atoms, 81 k-points, 4 steps) to 65 s (12 atoms, 81 k-points, 6 steps) on 16 vCPUs (Intel Xeon), summing to 4.1 min.", "r²SCAN single point, 6 runs (spin-polarised): from 40 s (12 atoms, 169 k-points, cell with vacuum) to 2.5 min (8 atoms, 1,976 k-points) on 16 vCPUs (Intel Xeon), summing to 7.6 min.", "r²SCAN single point, 3 runs (4 atoms, spin-polarised): from 2.1 min (3,211 k-points) to 4.8 min (4,030 k-points) on 4 vCPUs (Intel Xeon), summing to 9.3 min.", "Together these used 4.3 vCPU-hours.", "These runs were for 5 cuts of its faces together."]}}